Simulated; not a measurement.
{"material": "amorphous SiO₂/largely crystalline HfO₂ with an oxide layer of 75% Dy and 25% Ti", "family": "dipole layers between amorphous silica and largely crystalline hafnia", "design": {"dopant": "Dy", "codopant": "Ti", "share": 25}, "added_cations_1e14_per_cm2": {"Dy": 5.44, "Ti": 1.81}, "method": "Learned potentials made this structure. NEP89 quenched the two films, and PET-MAD relaxed them, and then, with every mass set to 25 u, melted the middle of the stack at 5000 K, held it at 3200 K for 4.5 ps, cooled it to 1400 K in 9 ps and then to 100 K, and relaxed it. r²SCAN in our DFT code at 500 eV (PAW, Γ point, dipole correction) then relaxed it for up to 12 steps, towards 0.12 eV/Å. Atoms tagged 0 stayed where the potentials put them, and those tagged 2 moved as one body. The undoped stacks' and crystalline oxides' values were calculated beforehand in our DFT code, with the same PAW files. A threshold shift is the vacuum step of a blank, which is the same stack with a layer of HfO₂, less this stack's. The learned potential is poor for open 4f shells, so it melted Y in place of Dy, and only the DFT relaxation tells the two apart. There Dy is trivalent, with its 4f electrons held in the core, so their levels are left out of the gap.", "check_against_measurements": "This method missed its check: for six elements, differences between mean shifts were 0.32 V off, where 0.25 was allowed and predicting no change gives 0.44. That supports a large change's direction, and not its size. The other quantities are unchecked. Measured with Dy alone, in other stacks: about −0.25 V from a 1 nm cap, of which an unknown share reached the interface (Van Elshocht et al., Journal of Vacuum Science and Technology B 27, 209, 2009). Measured with Ti alone, in other stacks: about +0.25 V for 1 nm of its oxide (Maeng et al., Applied Physics Letters 96, 082905, 2010).", "limits": "There is no silicon channel, gate metal or fixed charge, and the layer was put at the interface by hand. The potentials have no explicit long-range electrostatics. PET-MAD's energies favour large dipoles more than r²SCAN's do, so it probably exaggerates differences between layers. The slab's free faces can set its gap. The melt's height is fixed by an assumed volume for each oxide, which the added thickness mostly repeats.", "note": "This is one small glass. Its step scatters from glass to glass by 0.6 to 1.2 V, depending on the layer, so only the mean of many is a prediction. A state's shares are as our DFT code divides it among the atoms, and another division would give other shares.", "caution": "Some of these results are doubtful; see the notes after them.", "zero_of_the_shifts": "The blank only adds HfO₂ to HfO₂, which should shift nothing, yet its vacuum step lies 0.26 ± 0.05 V from that of the stack with no layer, for an unknown cause. So the zero of these shifts is unsure by about that much, and those from the blank were mostly more negative than the measured ones. This layer's mean shift is negative from the blank and positive from the stack with no layer, so the calculation doesn't show which way it moves a threshold.", "threshold_shift_of_all_cells_V": {"mean": -0.188, "standard_error": 0.069, "cells": 127, "mean_from_the_stack_with_no_layer": 0.077}, "r2SCAN": {"vacuum_step_hafnia_less_silica_eV": -1.09, "slab_gap_eV": 3.995, "highest_filled_state_shares": {"O": 0.94, "Si": 0.0, "Hf": 0.05, "Dy": 0.01, "Ti": 0.0}, "lowest_empty_state_shares": {"O": 0.2, "Si": 0.01, "Hf": 0.01, "Dy": 0.02, "Ti": 0.76}, "threshold_shift_V": 0.342, "largest_force_left_eV_per_angstrom": 0.099, "dopants": {"Dy": {"effective_coordination_number": 5.45, "oxygen_bond_angstrom": 2.263, "share_of_its_oxygens_on_Si": 0.19, "share_of_its_oxygens_on_Hf": 0.78}, "Ti": {"effective_coordination_number": 4.24, "oxygen_bond_angstrom": 1.867, "share_of_its_oxygens_on_Si": 0.33, "share_of_its_oxygens_on_Hf": 0.56}}, "Si_O_Si_bridges": 44, "oxygens_on_one_Si": 8, "O_O_bonds": 0}, "structure_from_the_learned_potentials": {"cell_angstrom": [10.5, 10.5, 29.0], "elements": "O Si Si O Si Si O O O O O O O O Si Si O Si O O Si O Si O O O O O O O O O Si Si Si Si O Si O O O O O O O O O Si Si Si O O Si O Si Si Si O O Si O Si O O O O O O O O Si O O O O Hf O Hf Hf O O Hf O O Hf O O O O O O O O O Hf O O O O Hf Hf O Hf Hf Hf O O Hf O Hf O O Hf Hf Hf O Hf O Hf Hf O Hf O O O O O O O O O O O O Hf O O Hf O O Hf Hf O O Dy O O O O O O O Dy Ti O Dy O Dy Ti O O Dy O O Dy", "tags": "001111010100100111101010100001111000001110011111100001000101111000001001212112212111211222221112121212211222212222211212111111122121111222211212111111111111111111111", "positions_angstrom": [[3.792, 8.636, 7.722], [7.759, 6.128, 5.989], [9.897, 1.093, 9.486], [5.87, 1.601, 18.557], [0.034, 8.685, 9.006], [1.366, 8.401, 11.88], [2.529, 9.743, 5.793], [4.058, 5.21, 9.958], [0.84, 8.974, 7.596], [9.617, 7.361, 8.994], [9.82, 1.981, 8.125], [0.315, 0.647, 6.105], [0.936, 8.45, 10.327], [5.934, 2.507, 5.699], [5.158, 8.145, 8.464], [6.707, 9.501, 13.0], [7.368, 3.04, 11.86], [3.204, 1.103, 9.152], [5.262, 9.643, 12.197], [5.305, 6.587, 8.081], [1.794, 0.282, 13.448], [7.894, 6.068, 7.6], [4.672, 5.148, 11.503], [7.062, 10.428, 5.653], [6.547, 3.297, 9.455], [6.581, 5.103, 5.541], [7.075, 1.338, 7.851], [5.059, 8.904, 5.416], [7.426, 7.683, 5.58], [5.042, 8.307, 10.046], [2.995, 8.454, 11.857], [6.241, 0.988, 10.423], [7.291, 4.191, 10.577], [0.003, 4.905, 6.128], [1.467, 10.311, 6.878], [2.9, 5.617, 5.922], [6.392, 8.9, 7.721], [5.436, 4.038, 6.006], [1.011, 3.228, 12.196], [4.336, 6.25, 12.676], [8.735, 1.6, 10.442], [0.161, 3.307, 5.975], [8.515, 2.015, 5.802], [6.301, 5.298, 11.205], [0.837, 9.722, 12.683], [0.707, 1.231, 10.411], [2.83, 2.414, 10.056], [7.472, 1.429, 11.391], [6.072, 1.797, 9.018], [7.073, 1.446, 6.232], [10.377, 5.223, 7.727], [4.625, 1.343, 8.43], [3.629, 8.592, 6.086], [8.591, 4.963, 9.884], [6.535, 8.962, 6.082], [9.963, 1.967, 6.505], [4.356, 5.309, 8.346], [2.578, 1.198, 12.354], [9.2, 5.596, 5.407], [1.759, 2.145, 11.276], [3.433, 10.336, 10.143], [4.183, 9.236, 11.066], [9.639, 10.021, 9.184], [1.372, 5.433, 5.454], [4.016, 4.548, 5.335], [2.956, 5.472, 7.548], [5.168, 4.098, 7.622], [2.117, 0.875, 7.952], [4.316, 7.25, 15.66], [3.246, 7.139, 5.514], [9.157, 5.873, 8.58], [7.61, 0.306, 12.537], [4.298, 7.541, 23.665], [5.593, 1.95, 13.973], [0.8, 10.355, 23.62], [8.004, 7.697, 17.547], [9.735, 6.433, 17.518], [0.8, 3.735, 22.13], [4.3, 8.987, 22.143], [1.504, 6.79, 16.376], [6.052, 5.15, 21.648], [5.911, 5.356, 19.503], [7.844, 9.25, 20.043], [7.446, 8.06, 12.922], [4.299, 3.734, 22.132], [0.804, 9.134, 20.04], [2.494, 8.921, 17.955], [6.052, 10.4, 21.658], [0.799, 5.101, 23.605], [7.797, 10.354, 23.619], [7.802, 5.102, 23.605], [2.55, 5.149, 21.649], [6.285, 8.761, 17.957], [0.57, 3.009, 15.953], [2.456, 10.355, 19.468], [7.797, 2.297, 23.661], [9.446, 3.888, 17.815], [7.797, 7.542, 23.664], [7.423, 2.662, 16.112], [6.049, 6.397, 23.235], [4.671, 0.337, 14.999], [4.298, 2.295, 23.663], [0.8, 8.989, 22.145], [7.669, 2.853, 18.078], [6.207, 10.331, 19.393], [2.55, 2.62, 21.848], [9.55, 7.874, 21.853], [7.799, 8.988, 22.144], [9.548, 10.401, 21.663], [7.218, 3.274, 14.28], [6.049, 7.874, 21.852], [2.549, 10.401, 21.661], [9.549, 6.396, 23.235], [9.548, 1.153, 23.244], [2.549, 6.396, 23.235], [0.874, 3.975, 20.067], [2.451, 5.049, 19.53], [0.799, 2.297, 23.66], [9.6, 10.308, 19.488], [6.049, 1.15, 23.242], [2.284, 4.322, 17.66], [4.354, 8.173, 17.419], [4.357, 9.552, 19.867], [4.245, 4.024, 19.935], [6.21, 9.624, 14.533], [3.663, 2.104, 15.691], [2.994, 1.438, 18.477], [9.548, 2.622, 21.849], [4.303, 10.353, 23.617], [9.189, 2.871, 13.849], [4.3, 5.1, 23.605], [4.361, 6.542, 18.824], [1.084, 6.516, 19.37], [0.647, 0.597, 18.451], [0.478, 4.835, 16.696], [9.55, 5.149, 21.648], [6.048, 2.621, 21.849], [7.798, 3.736, 22.13], [2.55, 7.875, 21.853], [2.578, 4.266, 14.374], [0.779, 7.816, 17.966], [2.549, 1.152, 23.243], [9.548, 8.974, 17.871], [0.799, 7.541, 23.664], [9.47, 5.257, 19.498], [7.791, 7.26, 15.656], [0.865, 7.176, 12.828], [4.314, 3.724, 12.203], [8.252, 1.109, 18.945], [0.926, 1.256, 14.376], [6.099, 4.254, 17.891], [4.483, 10.101, 16.758], [2.46, 6.391, 14.335], [4.151, 3.372, 14.05], [7.531, 6.486, 19.065], [4.332, 2.932, 17.72], [7.69, 5.224, 13.835], [1.643, 1.331, 16.593], [0.371, 3.219, 14.036], [0.091, 5.174, 14.697], [7.675, 3.935, 19.982], [9.159, 6.717, 13.905], [2.902, 10.08, 14.403], [5.396, 4.445, 14.756], [5.982, 6.645, 14.265]]}, "structure_after_r2SCAN": {"cell_angstrom": [10.5, 10.5, 29.0], "elements": "O Si Si O Si Si O O O O O O O O Si Si O Si O O Si O Si O O O O O O O O O Si Si Si Si O Si O O O O O O O O O Si Si Si O O Si O Si Si Si O O Si O Si O O O O O O O O Si O O O O Hf O Hf Hf O O Hf O O Hf O O O O O O O O O Hf O O O O Hf Hf O Hf Hf Hf O O Hf O Hf O O Hf Hf Hf O Hf O Hf Hf O Hf O O O O O O O O O O O O Hf O O Hf O O Hf Hf O O Dy O O O O O O O Dy Ti O Dy O Dy Ti O O Dy O O Dy", "tags": "001111010100100111101010100001111000001110011111100001000101111000001001212112212111211222221112121212211222212222211212111111122121111222211212111111111111111111111", "positions_angstrom": [[3.792, 8.636, 7.722], [7.759, 6.128, 5.989], [9.921, 1.125, 9.493], [6.097, 2.051, 18.264], [0.035, 8.69, 8.985], [1.384, 8.506, 11.767], [2.529, 9.743, 5.793], [4.028, 5.301, 9.936], [0.84, 8.974, 7.596], [9.607, 7.372, 9.007], [9.82, 1.981, 8.125], [0.315, 0.647, 6.105], [1.062, 8.455, 10.206], [5.934, 2.507, 5.699], [5.158, 8.145, 8.464], [6.799, 9.592, 12.908], [7.379, 3.136, 11.76], [3.203, 1.129, 9.137], [5.257, 9.779, 12.221], [5.305, 6.587, 8.081], [1.754, 0.412, 13.315], [7.894, 6.068, 7.6], [4.771, 5.299, 11.407], [7.062, 10.428, 5.653], [6.572, 3.328, 9.377], [6.581, 5.103, 5.541], [7.075, 1.338, 7.851], [5.059, 8.904, 5.416], [7.426, 7.683, 5.58], [5.062, 8.372, 10.048], [3.028, 8.525, 11.896], [6.235, 1.055, 10.416], [7.32, 4.233, 10.479], [0.003, 4.905, 6.128], [1.467, 10.311, 6.878], [2.9, 5.617, 5.922], [6.392, 8.9, 7.721], [5.436, 4.038, 6.006], [1.127, 3.414, 12.099], [4.558, 6.453, 12.54], [8.739, 1.679, 10.384], [0.161, 3.307, 5.975], [8.515, 2.015, 5.802], [6.364, 5.405, 11.005], [0.848, 9.853, 12.491], [0.728, 1.341, 10.4], [2.861, 2.492, 9.969], [7.489, 1.519, 11.341], [6.068, 1.826, 8.996], [7.073, 1.446, 6.232], [10.377, 5.223, 7.727], [4.625, 1.343, 8.43], [3.629, 8.592, 6.086], [8.666, 4.94, 9.852], [6.535, 8.962, 6.082], [9.963, 1.967, 6.505], [4.356, 5.309, 8.346], [2.613, 1.326, 12.279], [9.2, 5.596, 5.407], [1.806, 2.28, 11.201], [3.408, 10.376, 10.154], [4.213, 9.309, 11.064], [9.682, 10.04, 9.242], [1.372, 5.433, 5.454], [4.016, 4.548, 5.335], [2.956, 5.472, 7.548], [5.168, 4.098, 7.622], [2.117, 0.875, 7.952], [4.517, 7.662, 15.449], [3.246, 7.139, 5.514], [9.157, 5.873, 8.58], [7.711, 0.359, 12.42], [4.583, 7.971, 23.262], [5.733, 2.138, 13.741], [1.086, 10.785, 23.217], [8.259, 8.115, 17.239], [9.972, 6.829, 17.163], [1.085, 4.166, 21.727], [4.586, 9.417, 21.74], [1.617, 7.149, 15.897], [6.337, 5.58, 21.246], [6.184, 5.76, 19.118], [8.131, 9.613, 19.638], [7.48, 8.148, 12.744], [4.584, 4.165, 21.729], [1.068, 9.534, 19.651], [2.69, 9.383, 17.519], [6.337, 10.83, 21.256], [1.084, 5.531, 23.202], [8.083, 10.785, 23.217], [8.087, 5.532, 23.202], [2.835, 5.579, 21.246], [6.557, 9.234, 17.569], [0.935, 3.227, 15.686], [2.714, 10.772, 19.108], [8.082, 2.727, 23.258], [9.704, 4.251, 17.428], [8.082, 7.972, 23.261], [7.607, 2.842, 15.883], [6.334, 6.827, 22.832], [4.773, 0.55, 14.592], [4.583, 2.725, 23.26], [1.085, 9.419, 21.742], [7.908, 3.232, 17.783], [6.51, 10.776, 19.022], [2.836, 3.05, 21.445], [9.835, 8.304, 21.451], [8.085, 9.418, 21.741], [9.834, 10.831, 21.261], [7.282, 3.449, 14.092], [6.334, 8.304, 21.449], [2.834, 10.832, 21.258], [9.834, 6.826, 22.832], [9.833, 1.584, 22.841], [2.834, 6.827, 22.832], [1.155, 4.407, 19.66], [2.75, 5.473, 19.131], [1.085, 2.727, 23.257], [9.87, 10.697, 19.114], [6.334, 1.58, 22.839], [2.624, 4.755, 17.28], [4.614, 8.659, 17.17], [4.62, 9.933, 19.427], [4.531, 4.434, 19.534], [6.366, 9.807, 14.435], [3.727, 2.377, 15.296], [3.251, 1.83, 18.093], [9.834, 3.052, 21.447], [4.589, 10.783, 23.214], [9.187, 2.882, 13.608], [4.586, 5.531, 23.203], [4.636, 6.987, 18.491], [1.398, 6.936, 18.924], [0.894, 1.057, 18.166], [0.77, 5.094, 16.319], [9.836, 5.579, 21.245], [6.333, 3.052, 21.446], [8.084, 4.166, 21.728], [2.835, 8.305, 21.45], [2.803, 4.849, 14.299], [1.018, 8.193, 17.512], [2.835, 1.582, 22.84], [9.828, 9.403, 17.45], [1.085, 7.971, 23.261], [9.768, 5.658, 19.092], [7.958, 7.478, 15.416], [0.887, 7.307, 12.714], [4.386, 3.893, 12.104], [8.45, 1.478, 18.657], [0.813, 1.345, 14.193], [6.377, 4.666, 17.514], [4.677, 10.582, 16.426], [2.796, 6.958, 14.05], [4.158, 3.718, 13.956], [7.797, 6.913, 18.73], [4.577, 3.323, 17.294], [7.784, 5.375, 13.59], [1.908, 1.424, 16.251], [0.324, 3.322, 13.858], [0.023, 5.189, 14.44], [7.96, 4.366, 19.606], [9.289, 6.848, 13.726], [2.842, 10.255, 14.332], [5.527, 4.62, 14.724], [6.172, 6.784, 14.184]]}, "notes_on_the_results": {"known_limit": "Where our DFT code holds a lanthanide's 4f shell in the core, it uses pslibrary's PAW files with an added f projector. That projector was set by agreement with VASP, so a repeat in VASP isn't wholly independent. "}, "run_times": ["melt and quench of 2 cells with the learned potential PET-MAD, 64 runs (165 atoms): 1,990 to 5,839 s each on 4 vCPUs (AMD EPYC, Intel Xeon).", "r²SCAN relaxation in our DFT code, 128 runs (165 atoms): 114 to 1,464 s each on 16 vCPUs (AMD EPYC, Intel Xeon).", "HSE06 single point in our DFT code, 4 runs (165 atoms): 517 to 882 s each on 16 vCPUs (AMD EPYC)."]}